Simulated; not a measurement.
{"material": "amorphous B₆₅Na₃₅ oxide", "nominal_atomic_percent": {"B": 30.23, "Na": 16.28, "O": 53.49}, "how_its_cells_were_made": "The learned potential PET-MAD-S 1.6 cooled 6 melts of about 100 atoms (starting temperature 2000 to 2500 K) at 56 to 69 K/ps, with its pressure corrected to DFT's, to 45% of their starting temperature, and then to 300 K in a few ps. VASP, in r²SCAN+rVV10 without spin, then relaxed each glass's atoms and volume at 0 K. Springs kept the hot anions from pairing. So fast a quench leaves more disorder than a real glass has, and the composition may really crystallise or unmix.", "caution": "Some of these results are doubtful; see the notes after them.", "cell": "Number 1 of 6. One cell's values scatter about the glass's.", "atoms_in_the_cell": {"B": 30, "Na": 16, "O": 53}, "structure": {"method": "A learned potential's quench, last relaxed in r²SCAN+rVV10 by our DFT code.", "cubic_cell_side_angstrom": 10.685, "positions_angstrom": {"B": [[3.29, 0.98, 9.64], [3.55, 1.95, 7.3], [8.63, 9.98, 6.99], [1.03, 1.99, 6.7], [7.57, 4.7, 0.34], [10.2, 9.44, 0.36], [1.09, 0.76, 0.03], [2.07, 6.49, 3.9], [8.44, 7.41, 7.58], [7.13, 2.65, 9.9], [0.12, 5.59, 6.56], [5.6, 4.34, 3.69], [6.58, 7.33, 6.25], [2.81, 9.81, 5.29], [6.54, 2.62, 2.39], [9.33, 2.46, 6.93], [9.52, 5.18, 1.82], [0.65, 6.88, 2.22], [10.25, 7.76, 9.13], [4.21, 9.88, 0.5], [6.57, 7.68, 3.86], [4.51, 3.5, 5.64], [4.79, 1.53, 0.83], [10.51, 0.19, 5.51], [1.83, 5.84, 0.24], [5.7, 4.51, 9.53], [8.0, 0.95, 8.61], [3.4, 5.19, 4.32], [3.88, 6.19, 9.25], [6.8, 9.44, 5.56]], "Na": [[8.37, 10.44, 3.18], [10.58, 3.93, 4.38], [9.31, 1.97, 1.44], [7.84, 4.89, 5.67], [4.81, 9.45, 2.93], [1.05, 10.38, 2.74], [7.16, 1.9, 5.19], [1.46, 3.47, 1.68], [1.04, 10.14, 8.14], [4.81, 6.53, 1.4], [1.36, 3.62, 8.92], [8.17, 7.78, 1.12], [2.33, 7.2, 7.03], [2.38, 8.31, 10.16], [10.04, 8.03, 4.83], [4.51, 9.39, 8.04]], "O": [[10.65, 2.46, 7.43], [3.91, 7.29, 8.55], [1.18, 7.42, 3.43], [8.35, 2.0, 7.8], [3.56, 10.27, 10.01], [5.71, 3.74, 4.96], [10.26, 10.24, 4.39], [8.74, 8.51, 6.8], [6.11, 8.62, 6.46], [6.58, 6.81, 4.98], [9.94, 5.91, 5.69], [0.89, 1.39, 1.17], [1.51, 6.9, 1.17], [9.91, 4.02, 2.26], [2.62, 9.48, 6.5], [6.73, 9.07, 4.23], [9.89, 10.62, 6.73], [7.34, 1.69, 2.84], [4.91, 0.21, 1.21], [3.94, 1.92, 10.54], [3.88, 1.1, 8.28], [6.59, 4.0, 2.83], [3.13, 6.64, 4.75], [9.03, 2.99, 5.76], [4.56, 2.42, 6.48], [8.16, 10.32, 8.3], [7.59, 10.45, 5.94], [9.19, 6.96, 8.58], [0.72, 7.95, 8.55], [6.51, 7.36, 2.62], [3.43, 4.25, 5.38], [4.52, 5.09, 3.39], [3.03, 10.12, 4.1], [1.08, 5.24, 7.27], [10.08, 6.42, 2.28], [4.63, 5.02, 8.92], [1.85, 1.22, 9.62], [1.05, 4.84, 0.01], [9.82, 8.29, 10.35], [6.16, 3.26, 9.17], [2.08, 5.15, 3.54], [7.9, 3.38, 0.1], [0.54, 10.17, 10.42], [0.86, 1.17, 5.62], [9.62, 9.74, 1.51], [2.26, 2.39, 7.1], [7.28, 6.68, 7.23], [8.42, 5.51, 1.0], [7.39, 1.31, 9.79], [4.15, 8.66, 0.97], [3.12, 6.05, 10.43], [5.5, 2.51, 1.46], [6.4, 5.23, 10.51]]}}, "density": {"method": "The volume that VASP's r²SCAN+rVV10 gave after the learned potential's quench.", "known_error": "It was 4% from the measured density (root mean square) in 45 oxide glasses and dense films.", "g_per_cm3": 2.1}, "thermal_conductivity": {"method": "Calculated by the harmonic theory of Allen and Feldman, in r²SCAN+rVV10 without spin, by our plane-wave PAW DFT code. That relaxed the cell's atoms again at its volume, to 0.003 eV/Å, and found its force constants by perturbation theory, at 500 eV and Γ. They were interpolated to 4×4×4 wavevectors, with the long-ranged forces of the Born charges. A mode's diffusivity sums its couplings to the others by the heat flux, and we gave that sum's delta function a Gaussian's standard deviation of 1.6 meV, which is four spacings of the lower half of the modes. The modes have Bose–Einstein statistics, and the structure is frozen at every temperature. Anharmonicity, the long free paths of sound waves, any electrons' heat and a film's interfaces are left out.", "known_error": "It usually reads low, and it failed its check on films. For about 55 bulk oxide glasses at room temperature, it gave a median 0.8 of the measured value, and 0.65 to 1.1 for eight in ten. About a quarter of those were measured as diffusivities, which we multiplied by our own heat capacities. For 19 oxide and nitride films the median was 0.8 too, but that range was 0.5 to 1.6, and it predicted the changes between one laboratory's films no better than assuming none. In–Zn and In–Ga–Zn oxides read 0.45 to 0.75, and no oxide of Hf or Zr could be checked. Other temperatures are nearly unchecked, and the cold values can be much lower still, as Si₃N₄'s was at 100 K.", "at_300_k_w_per_m_k": 0.525, "along_x_y_and_z_at_300_k_w_per_m_k": [0.549, 0.486, 0.539], "by_temperature_w_per_m_k": {"100 K": 0.324, "150 K": 0.399, "200 K": 0.45, "250 K": 0.491, "300 K": 0.525, "400 K": 0.58, "500 K": 0.621, "600 K": 0.651}}, "dielectric_response": {"method": "Perturbation theory in r²SCAN+rVV10 by our DFT code, on a shifted 2×2×2 mesh, with the ions' part from the harmonic modes at Γ. One soft mode can dominate that part in a cell.", "known_error": "These weren't themselves checked against measurements. In 356 oxide cells both constants were a median 2% above those of a method in VASP, whose static constant erred by about 25% against measured oxides. That one was 1.6 to 1.8 times too high for five of nine films with much La or Zr, and only 0.4 to 0.6 of the four highest measured constants, those of Nb₂O₅, SrTa₂O₆, LaLuO₃ and a bismuth borate.", "electronic_dielectric_constant": 2.19, "static_dielectric_constant": 5.0, "mean_born_charges_e": {"B": 2.01, "Na": 1.06, "O": -1.46}}, "notes_on_the_results": {"caution": ["In this cell, as last relaxed in r²SCAN+rVV10 by our DFT code, boron has only two neighbours within 2 Å at 2 of 30 sites. The learned potential's fast quench often leaves such atoms, which a real glass needn't have. In r²SCAN+rVV10, cells with them typically have a harmonic mode at 1,800 to 2,100 cm⁻¹, which cells without them lack."]}, "run_times": ["r²SCAN+rVV10 relaxation, perturbation theory with a field and Allen–Feldman sums in our DFT code (99 atoms): 362 s on 16 vCPUs (AMD EPYC)."]}